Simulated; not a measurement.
{"formula": "Y3Pd12Sn", "space_group": "P4/mmm", "property": "electric field gradients and quadrupole couplings", "method": {"name": "r²SCAN", "program": "our DFT code", "known_error": "In our tests on 74 crystals, 83 quadrupole couplings of various elements lay typically 10% from the measured ones, and within 25% four times in five, though small ones can be far off."}, "notes": ["The gradients are for atoms at rest. Vzz is the tensor's principal value of largest size. A coupling is the size of eQVzz/h, for the isotope's tabulated quadrupole moment Q (Stone, IAEA, INDC(NDS)-0833, 2021). A site's number counts its element's sites in the structure's order.", "Spin–orbit coupling is left out, which can move the gradients at and beside Sn. In our tests it moved some heavy elements' by next to nothing, and Bi's in Bi₂Se₃ by over half."], "caution": "Some of these results are doubtful; see the notes after them.", "values": {"sites": {"Y1": {"Vzz_1e21_V_per_m2": 0.14, "asymmetry": 0.0}, "Y2": {"Vzz_1e21_V_per_m2": null}, "Pd1": {"Vzz_1e21_V_per_m2": -10.4, "asymmetry": 0.0, "Vzz_axis": "along c", "isotope": "105Pd", "quadrupole_coupling_size_MHz": 166, "highest_NQR_line_MHz": 49.8}, "Pd2": {"Vzz_1e21_V_per_m2": -7.36, "asymmetry": 0.0, "Vzz_axis": "along c", "isotope": "105Pd", "quadrupole_coupling_size_MHz": 118, "highest_NQR_line_MHz": 35.3}, "Pd3": {"Vzz_1e21_V_per_m2": -11.3, "asymmetry": 0.0, "Vzz_axis": "along c", "isotope": "105Pd", "quadrupole_coupling_size_MHz": 180, "highest_NQR_line_MHz": 54.0}, "Pd4": {"Vzz_1e21_V_per_m2": -10.3, "asymmetry": 0.01, "Vzz_axis": "at right angles to c", "isotope": "105Pd", "quadrupole_coupling_size_MHz": 164, "highest_NQR_line_MHz": 49.2}, "Pd5": {"Vzz_1e21_V_per_m2": -8.77, "asymmetry": 0.02, "Vzz_axis": "at right angles to c", "isotope": "105Pd", "quadrupole_coupling_size_MHz": 140, "highest_NQR_line_MHz": 42.0}, "Sn": {"Vzz_1e21_V_per_m2": -2.35, "asymmetry": 0.0}}}, "structure": {"cell": {"a": 4.082, "c": 16.217}, "sites": [["Y", "1a", 0, 0, 0], ["Y", "2g", 0, 0, 0.2526], ["Pd", "1c", 0.5, 0.5, 0], ["Pd", "1d", 0.5, 0.5, 0.5], ["Pd", "2h", 0.5, 0.5, 0.2548], ["Pd", "4i", 0, 0.5, 0.1268], ["Pd", "4i", 0, 0.5, 0.3815], ["Sn", "1b", 0, 0, 0.5]], "relaxed_in": "r²SCAN", "starting_structure": "a calculated one from the Alexandria database"}, "ground_state": {"method": "r²SCAN", "program": "our DFT code", "energy_above_hull_meV_per_atom": 4, "magnetic_order": "none"}, "notes_on_the_results": {"notes": ["In 10²¹ V/m², Vzz comes out as +0.16 (asymmetry 0.00) at Y2. That isn't given as a value, since it changes much with the k-points.", "By Löwdin's projections, Pd1's d orbitals hold 9.39 electrons, and dxy + dx²−y² − (dxz + dyz)/2 − dz² is −0.02, with z along the axis of Vzz; Pd3's d orbitals hold 9.38 electrons, and dxy + dx²−y² − (dxz + dyz)/2 − dz² is −0.02, with z along the axis of Vzz; Pd4's d orbitals hold 9.39 electrons, and dxy + dx²−y² − (dxz + dyz)/2 − dz² is −0.02, with z along the axis of Vzz. These counts move charge from anions to cations, so they compare only between sites with like neighbours, and to about 0.03 electron. A positive imbalance makes Vzz more positive, but uneven p orbitals, which aren't counted, often outweigh it.", "The gradient at Pd1, Pd2, Pd3, Pd4 and Pd5 is what is left of large parts that cancel. In our repeats of gradients over 0.3 × 10²¹ V/m² that passed our other checks, our DFT code's and VASP's sizes differed by over a quarter at 3 of 36 sites of Pd and 12 of 55 of Pt.", "At Y1 and Sn, a coarser mesh of k-points may change the gradient by up to a quarter, or by 0.04 × 10²¹ V/m² where it is small."]}, "run_times": {"this_property": ["Our DFT code, r²SCAN single point with electric field gradients (16 atoms, 676 k-points): 16 s on 16 vCPUs (AMD EPYC).", "Our DFT code, r²SCAN single point with electric field gradients (16 atoms, 324 k-points): 24 s on 4 vCPUs (AMD EPYC).", "Our DFT code, r²SCAN single point (16 atoms, 768 k-points): 27 s on 16 vCPUs (AMD EPYC).", "Together these used 13 vCPU-minutes."]}}